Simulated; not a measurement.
{"formula": "SmMnSi", "space_group": "P4/nmm", "property": "orbital make-up of the electronic states", "method": {"name": "r²SCAN, with Löwdin's projections of the states", "program": "our DFT code", "known_error": "In our tests on 61 crystals, our DFT code and VASP agreed within 0.05 eV on a centre and 1 point on a share nine times in ten, but another choice of orbitals often changes a share by 10 to 60% of itself, and typically moves a centre by 0.1 eV, or by 0.3 for an early metal's d and 0.7 for a metal's p."}, "notes": ["Our DFT code projects the states on free atoms' orbitals, made orthogonal by Löwdin's method, and our own script averages over energy, so counts and shares are approximate.", "A shell's centre is the mean energy of the middle 80% of its filled states, over all its element's atoms, and its marks are the means around their 10% and 90% points. Its count includes its share of the bonds, so a formally empty shell has one too.", "Energies are from the Fermi level, and states are counted down to −12 eV, or −17 for Sm 5d and Si 3p. A shell may have gaps between its marks, so its centre is a mean and needn't be a level. Weight in a distant band can pull a mark far out, and the centre too.", "Densities of states are of both spins, and are converged to about 5%, except beside narrow peaks and in dips. Those at the Fermi level are averaged over about 0.1 eV, so beside a steep edge they take in its tail.", "The rest of the states lies in shells that aren't named, such as most elements' outer s, or in no orbital, as between the atoms. Most metals' empty p shells aren't projected on, so their neighbours' counts and shares take in part of that weight.", "The d shell of Sm is wide enough to take in part of the neighbours' states, so its weight in the filled states and at the Fermi level can be too high.", "The remaining notes are on the crystal's structure and ground state.", "Sm is calculated as trivalent, with its 4f electrons held in the core, so their moment and levels are left out. Its PAW file is pslibrary's, regenerated with an added f projector that was set by agreement with VASP.", "r²SCAN can give a metal moments that are too large, or that the real one lacks, and can choose the wrong order.", "r²SCAN's large moments on Mn made several metals' volumes over 5% too large in our tests."], "structure": {"origin_choice": 2, "cell": {"a": 4.083, "c": 7.294}, "sites": [["Sm", "2c", 0.25, 0.25, 0.347], ["Mn", "2a", 0.75, 0.25, 0], ["Si", "2c", 0.25, 0.25, 0.7863]], "relaxed_in": "r²SCAN", "starting_structure": "a calculated one from the Materials Project"}, "values": {"filled_shells": {"Sm 5d": {"electrons_per_atom": 2.3, "centre_eV": -1.98, "lower_mark_eV": -6.1, "upper_mark_eV": -0.3}, "Mn 3d": {"electrons_per_atom": 5.5, "centre_eV": -3.25, "lower_mark_eV": -4.4, "upper_mark_eV": -1.2}, "Si 3p": {"electrons_per_atom": 3.3, "centre_eV": -2.6, "lower_mark_eV": -4.5, "upper_mark_eV": -1.0}}, "states_at_the_fermi_level_per_eV_per_atom": 0.27, "mean_states_per_eV_per_atom_in_ranges_from_the_fermi_level": {"−1.5 to 0 eV": 0.58, "−0.3 to 0 eV": 0.54, "0 to 0.3 eV": 0.35, "0 to 1.5 eV": 0.72}, "shares_at_the_fermi_level_percent": {"Mn 3d": 40, "Sm 5d": 40, "Si 3p": 10, "the rest": 10}, "states_at_the_fermi_level_per_eV_per_atom_of_its_element": {"Sm 5d": 0.32, "Mn 3d": 0.32, "Si 3p": 0.081}}, "ground_state": {"method": "r²SCAN", "program": "our DFT code", "energy_above_hull_meV_per_atom": 0, "magnetic_order_without_4f_moments": "antiferromagnetic"}, "notes_on_the_results": {"notes": ["Within 1.5 eV of the Fermi level the density of states, per eV and atom and averaged over about 0.1 eV, is highest (1.07) at +1.00 eV. It stays above half of that from +0.28 to +1.23 eV. Within 1.5 eV of the Fermi level it is lowest (0.22) at +0.05 eV."]}, "run_times": {"this_property": ["Our DFT code, r²SCAN single point with density of states (6 atoms, 405 k-points, 2,304-point k-mesh for the density of states, spin-polarised): 32 s on 16 vCPUs (AMD EPYC)."]}}